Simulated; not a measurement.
{"formula": "BiI3", "space_group": "R-3", "property": "electric field gradients and quadrupole couplings", "method": {"name": "r²SCAN+rVV10", "program": "dft", "known_error": "In our tests on 74 crystals, 83 quadrupole couplings of various elements lay typically 10% from the measured ones, and within 25% four times in five, though small ones can be far off."}, "notes": ["The gradients are for atoms at rest. Vzz is the tensor's principal value of largest size. A coupling is the size of eQVzz/h, for the isotope's tabulated quadrupole moment Q (Stone, IAEA, INDC(NDS)-0833, 2021, and for Bi arXiv:2503.19488). The gradients are calculated with harder PAW data than usual, which can change the gradients at elements other than Bi by about a tenth.", "Spin–orbit coupling is left out, which can move the gradients at and beside Bi and I. In our tests it moved some heavy elements' by next to nothing, and Bi's in Bi₂Se₃ by over half.", "The remaining notes are on the crystal's structure and ground state.", "Without spin–orbit coupling, the gap in r²SCAN+rVV10 of a compound of Pb, Bi or Po can be far wider than the real one, as it is in PbTe and Bi₂Te₃.", "With spin–orbit coupling a gap in r²SCAN+rVV10 is usually too narrow, so it needn't be nearer the real one than the gap without."], "values": {"sites": {"Bi": {"Vzz_1e21_V_per_m2": 0.94, "asymmetry": 0.0, "Vzz_axis": "along c", "isotope": "209Bi", "quadrupole_coupling_size_MHz": 9.54, "highest_NQR_line_MHz": 1.59}, "I": {"Vzz_1e21_V_per_m2": -41.2, "asymmetry": 0.07, "isotope": "127I", "quadrupole_coupling_size_MHz": 686, "highest_NQR_line_MHz": 206}}}, "structure": {"cell": {"a": 7.55, "c": 20.871}, "sites": [["Bi", "6c", 0, 0, 0.1666], ["I", "18f", 0.0033, 0.3353, 0.9198]], "relaxed_in": "r²SCAN+rVV10", "starting_structure": "a measured one from the Crystallography Open Database"}, "ground_state": {"method": "r²SCAN+rVV10", "program": "dft", "energy_above_hull_meV_per_atom": 0, "magnetic_order": "none"}, "notes_on_the_results": {"notes": ["By Löwdin's projections, Bi's p orbital along the axis of Vzz holds 0.76 electrons, and the two across it 0.77 each on average. These counts move charge from anions to cations, so they compare only between sites with like neighbours, and to about 0.03 electron. In our tests an imbalance of under 0.2 electron followed the gradient poorly."]}, "run_times": {"this_property": ["r²SCAN+rVV10 single point with electric field gradients (8 atoms, 5×5×5 k-mesh, 800 eV cutoff): 52 s on 4 vCPUs (AMD EPYC).", "r²SCAN+rVV10 single point (8 atoms, 5×5×5 k-mesh): 22 s on 4 vCPUs (AMD EPYC).", "Together these used 4.9 vCPU-minutes."]}}